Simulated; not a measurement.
{"series": "Monolayers with Re on the site of a cation beside Cl on the site of an anion", "what_changes": "the host", "about": "These values are gathered from the members' own records, and the series may have further members that aren't given here. A pair of members is compared in the methods that have both. The methods disagree on it if two put it in opposite orders, each by more than any stated margin, and it's otherwise too close to tell if one is within that margin. Signs are counted likewise. A percentage is null where the mean size is within the margin. Agreement between methods doesn't show that they're right.", "quantities": [{"quantity": "the neutral defect's formation energy, with every element from its own phase, in eV", "methods_and_checks": ["Plane-wave DFT, of single defects or pairs in free-standing monolayers, in cells of 72 to 252 sites at Γ, with no spin–orbit coupling. Each charge's lowest shape and spin was searched for, and charged cells are corrected to a lone defect. HSE06, r²SCAN+rVV10 and rev-vdW-DF2 are relaxed on their own lattices. The screened hybrid, whose exact exchange follows the sheet's screening, is a single point on HSE06's structure. X_Y is X on a site of Y, v a vacancy, ad an adatom and i an interstitial. The levels missed their lab check, by about 15% of the gap against 12 that were measured on substrates, and ordered those no better than chance. HSE06's type of doping was right in 24 of 26 cases. No formation energy was checked against a measurement."], "members": [{"member": "Re_Mo–Cl_S in MoS₂", "note": "Its reservoir is a metal that HSE06 suits poorly.", "HSE06": 2.64, "r²SCAN+rVV10": 2.44, "rev-vdW-DF2": 2.42}, {"member": "Re_W–Cl_Se in WSe₂", "note": "Its reservoir is a metal that HSE06 suits poorly.", "HSE06": 2.22, "r²SCAN+rVV10": 1.96, "rev-vdW-DF2": 1.9}, {"member": "Re_Mo–Cl_Se in MoSe₂", "note": "Its reservoir is a metal that HSE06 suits poorly.", "HSE06": 2.49, "r²SCAN+rVV10": 2.25, "rev-vdW-DF2": 2.15}], "agreement": {"margin": 0.1, "all methods": {"on_each_member's_sign": {"agree": 3, "disagree": 0}, "on_each_pair's_order": {"agree": 3, "disagree": 0}}, "r²SCAN+rVV10 against HSE06": {"on_each_member's_sign": {"agree": 3, "disagree": 0}, "on_each_pair's_order": {"agree": 3, "disagree": 0}, "mean_difference": -0.233, "mean_absolute_difference_as_percent_of_the_mean_size": 9.5, "mean_absolute_difference_in_changes_between_members_as_percent_of_their_mean_size": 14.3}, "rev-vdW-DF2 against HSE06": {"on_each_member's_sign": {"agree": 3, "disagree": 0}, "on_each_pair's_order": {"agree": 3, "disagree": 0}, "mean_difference": -0.293, "mean_absolute_difference_as_percent_of_the_mean_size": 12.0, "mean_absolute_difference_in_changes_between_members_as_percent_of_their_mean_size": 28.6}}}, {"quantity": "the (+1/0) level, in eV above the middle of each method's own gap", "methods_and_checks": ["Plane-wave DFT, of single defects or pairs in free-standing monolayers, in cells of 72 to 252 sites at Γ, with no spin–orbit coupling. Each charge's lowest shape and spin was searched for, and charged cells are corrected to a lone defect. HSE06, r²SCAN+rVV10 and rev-vdW-DF2 are relaxed on their own lattices. The screened hybrid, whose exact exchange follows the sheet's screening, is a single point on HSE06's structure. X_Y is X on a site of Y, v a vacancy, ad an adatom and i an interstitial. The levels missed their lab check, by about 15% of the gap against 12 that were measured on substrates, and ordered those no better than chance. HSE06's type of doping was right in 24 of 26 cases. No formation energy was checked against a measurement."], "members": [{"member": "Re_Mo–Cl_S in MoS₂", "note": "HSE06's gap is 2.22 eV.", "HSE06": -0.06, "screened hybrid": -0.02, "r²SCAN+rVV10": -0.05, "rev-vdW-DF2": -0.18}, {"member": "Re_W–Cl_Se in WSe₂", "note": "HSE06's gap is 2.08 eV.", "HSE06": -0.24, "screened hybrid": -0.17, "r²SCAN+rVV10": -0.18, "rev-vdW-DF2": -0.31}, {"member": "Re_Mo–Cl_Se in MoSe₂", "note": "HSE06's gap is 1.98 eV.", "HSE06": -0.05, "screened hybrid": 0.01, "r²SCAN+rVV10": -0.01, "rev-vdW-DF2": -0.15}], "agreement": {"margin": 0.1, "all methods": {"on_each_member's_sign": {"agree": 1, "disagree": 0, "too_close_to_tell": 2}, "on_each_pair's_order": {"agree": 2, "disagree": 0, "too_close_to_tell": 1}}, "screened hybrid against HSE06": {"on_each_member's_sign": {"agree": 1, "disagree": 0, "too_close_to_tell": 2}, "on_each_pair's_order": {"agree": 2, "disagree": 0, "too_close_to_tell": 1}, "mean_difference": 0.0567, "mean_absolute_difference_as_percent_of_the_mean_size": 48.6, "mean_absolute_difference_in_changes_between_members_as_percent_of_their_mean_size": 15.8}, "r²SCAN+rVV10 against HSE06": {"on_each_member's_sign": {"agree": 1, "disagree": 0, "too_close_to_tell": 2}, "on_each_pair's_order": {"agree": 2, "disagree": 0, "too_close_to_tell": 1}, "mean_difference": 0.0367, "mean_absolute_difference_as_percent_of_the_mean_size": 31.4, "mean_absolute_difference_in_changes_between_members_as_percent_of_their_mean_size": 26.3}, "rev-vdW-DF2 against HSE06": {"on_each_member's_sign": {"agree": 1, "disagree": 0, "too_close_to_tell": 2}, "on_each_pair's_order": {"agree": 2, "disagree": 0, "too_close_to_tell": 1}, "mean_difference": -0.0967, "mean_absolute_difference_as_percent_of_the_mean_size": 82.9, "mean_absolute_difference_in_changes_between_members_as_percent_of_their_mean_size": 26.3}}}, {"quantity": "the (0/-1) level, in eV above the middle of each method's own gap", "methods_and_checks": ["Plane-wave DFT, of single defects or pairs in free-standing monolayers, in cells of 72 to 252 sites at Γ, with no spin–orbit coupling. Each charge's lowest shape and spin was searched for, and charged cells are corrected to a lone defect. HSE06, r²SCAN+rVV10 and rev-vdW-DF2 are relaxed on their own lattices. The screened hybrid, whose exact exchange follows the sheet's screening, is a single point on HSE06's structure. X_Y is X on a site of Y, v a vacancy, ad an adatom and i an interstitial. The levels missed their lab check, by about 15% of the gap against 12 that were measured on substrates, and ordered those no better than chance. HSE06's type of doping was right in 24 of 26 cases. No formation energy was checked against a measurement."], "members": [{"member": "Re_Mo–Cl_S in MoS₂", "note": "HSE06's gap is 2.22 eV. At the charge -1 the carrier is lower when spread over the cell in r²SCAN+rVV10, where a higher state that holds it is counted.", "HSE06": 1.25, "screened hybrid": 1.24, "r²SCAN+rVV10": 1.23, "rev-vdW-DF2": 1.2}, {"member": "Re_W–Cl_Se in WSe₂", "note": "HSE06's gap is 2.08 eV. At the charge -1, r²SCAN+rVV10 has another shape or spin than HSE06, and rev-vdW-DF2 starts from that.", "HSE06": 1.04, "screened hybrid": 1.03, "r²SCAN+rVV10": 0.97, "rev-vdW-DF2": 0.88}, {"member": "Re_Mo–Cl_Se in MoSe₂", "note": "HSE06's gap is 1.98 eV.", "HSE06": 1.02, "screened hybrid": 1.04, "r²SCAN+rVV10": 1.0, "rev-vdW-DF2": 1.01}], "agreement": {"margin": 0.1, "all methods": {"on_each_member's_sign": {"agree": 3, "disagree": 0}, "on_each_pair's_order": {"agree": 2, "disagree": 0, "too_close_to_tell": 1}}, "screened hybrid against HSE06": {"on_each_member's_sign": {"agree": 3, "disagree": 0}, "on_each_pair's_order": {"agree": 2, "disagree": 0, "too_close_to_tell": 1}, "mean_difference": 0.0, "mean_absolute_difference_as_percent_of_the_mean_size": 1.2, "mean_absolute_difference_in_changes_between_members_as_percent_of_their_mean_size": 13.0}, "r²SCAN+rVV10 against HSE06": {"on_each_member's_sign": {"agree": 3, "disagree": 0}, "on_each_pair's_order": {"agree": 2, "disagree": 0, "too_close_to_tell": 1}, "mean_difference": -0.0367, "mean_absolute_difference_as_percent_of_the_mean_size": 3.3, "mean_absolute_difference_in_changes_between_members_as_percent_of_their_mean_size": 21.7}, "rev-vdW-DF2 against HSE06": {"on_each_member's_sign": {"agree": 3, "disagree": 0}, "on_each_pair's_order": {"agree": 2, "disagree": 0, "too_close_to_tell": 1}, "mean_difference": -0.0733, "mean_absolute_difference_as_percent_of_the_mean_size": 6.6, "mean_absolute_difference_in_changes_between_members_as_percent_of_their_mean_size": 65.2}}}]}